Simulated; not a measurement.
{"property": "capture of carriers at a defect's level", "host": "3C-SiC", "formula": "SiC", "space_group": "F-43m", "defect": "Zn on a site of Si", "symbol": "Zn_Si", "level": "(+1/0)", "series": ["Capture at the levels of Zn_Si in 3C-SiC", "Capture at the (+1/0) level of Zn_Si in 3C-SiC, alone and with a neighbouring defect", "Capture at the (+1/0) level of defects on a site of Si in 3C-SiC", "Capture at the (+1/0) level of Zn on a group-IV site, in several hosts"], "method": "Every value is calculated by DFT, and not measured, in our plane-wave PAW DFT code. Each is under its method's name: the screened hybrid HSE06; DD-r²SCAN, which is r²SCAN with a share of 1/ε∞ = 0.153 of unscreened exact exchange; the middle-range hybrid HISS; or plain r²SCAN, whose gap is too narrow. The cell has 216 sites, on r²SCAN's lattice, with a shifted 2×2×2 k-mesh and smooth cutoffs centred on 390 eV (HSE06, DD-r²SCAN, HISS and r²SCAN). Each charge's start came from a search of many sites, shapes and spins in r²SCAN and HSE06. HSE06 relaxed those starts. To find two states that a downhill path joins, one charge's structure is then given the other charge and relaxed. Each method relaxed both states at those spins, and followed each along the line through the minima, with closed shells kept unpolarised. Lower electronic states were searched for at both minima's structures, and not at the other points. The points take a looser SCF tolerance than the default, which moved a test's energy by under 0.2 meV. Where the carrier leaves its orbital on the defect, the difference of the two curves is extended as a straight line. Levels have Kumagai and Oba's correction (Phys. Rev. B 89, 195205), and count from that method's own band edges. The ions beyond the cell are added, as a second vibration that a point charge displaces, to the relaxation energies, Huang–Rhys factors, light, barriers and cross-sections. Cross-sections follow Alkauskas, Yan and Van de Walle (Phys. Rev. B 90, 075202), on each method's anharmonic curves. All take HSE06's electron–phonon coupling with the bands within 26 meV of the edge, uncorrected for the cell's charge, and a point charge's Sommerfeld factor at HSE06's harmonic mean mass. That analysis is by our own code. There is no spin–orbit coupling, dispersion term, vibrational entropy or narrowing of the gap by vibrations.", "lab_check": {"result": "This kind missed most of the marks that were set before it was compared with measurements. Only its levels passed. The figures are HSE06's, mostly for Si, Ge and GaN, and no gate oxide or silicon nitride was checked.", "levels": "Passed in HSE06 and DD-r²SCAN, and missed in the other two. 55 of 57 were found, and missed by 0.13 eV on average (10% of the gap), and by up to 0.67. DD-r²SCAN's missed by 0.13, HISS's by 0.18 and r²SCAN's by 0.28. Differences within a host missed by 0.14 eV, which is 90% of their mean size, though those over 0.2 eV had the right sign in 93% of pairs. The only three in oxides (Ga₂O₃ and ZnO) were all about 0.4 eV too shallow (34 to 71% of their depth). HSE06's gaps of GaN and AlN are 8% too narrow, and the other hybrids' 5 to 16% too wide. Oxides' gaps may be further off.", "relaxation_energies": "Missed. 20 were too large by 0.17 eV on average (53% of the measured mean), as an offset and not a factor, and the other hybrids' were larger still. In GaN about 0.07 eV of that comes from how the measured ones are defined. Changes within a host were good to 28%, and those over 0.1 eV had the right sign in 96% of pairs. Ten phonon energies were 37% too low, largely as they leave out the ions beyond the cell.", "light": "Missed. All 16 energies were too low, by 0.45 eV on average (17%; DD-r²SCAN's missed by 12% and HISS's by 11%) and by up to 1.3 in ZnO, though changes over 0.2 eV within a host all had the right sign. Ten widths in GaN were within 11% on average, but their order was unreliable.", "cross_sections": "Missed badly. 30 of 44 got a value. The 16 that release under three times their relaxation energy were off by a median factor of 10, and by up to 10⁵. The other 14 were off by a median factor of about 6,000, and by up to 10¹⁰ or more, nearly all too low, as were all 7 at attractive centres.", "barriers": "Missed. The cross-sections' own had a value for only 11, which missed by 0.02 eV on average, or as much as their size. Of the 16 classical barriers on the curves, 8 were under 0.1 eV, and the rest were 0.12 to 2.3 eV. So a high barrier or a small cross-section here doesn't show that the real capture is slow."}, "known_error": "A random sample, of 69 levels of 25 defects, was repeated in HSE06 in a cell about twice as large, at one k-point. In gaps over 2 eV the levels moved by 0.3% of the gap on average, the relaxation energies by 1.5% of their mean and the barriers by 5% of theirs. In narrower gaps those were 1.3%, 7% and 27%, the last mostly in a few cases. Cross-sections typically moved under twofold, but at worst by over 10⁵ (in Ge). By the later, fuller set of those repeats, about one in nine distances between the minima, and one in seven Huang–Rhys factors, moved by 10% or more. Searching 26 crossings in all coordinates changed their barriers by about 20% of their mean, and lowered 5 by over 0.1 eV. In a small cell, VASP's HSE06 repeated 172 sums of the two relaxation energies to 0.3% of their mean in the wider gaps, and to 0.5% in the narrower. In one more it ended in another electronic state, and was 55% higher. A barrier that rests on an extended curve is rough. Searching 47 defects again, with three times the random moves, found a state that was over 0.1 eV lower at 5 of their 154 stable charges (3%), all in oxides.", "definitions": "Q is the mass-weighted distance along the straight line from the higher charge's minimum (x = 0) to the lower's (x = 1). A charge's relaxation energy is its energy at the other's structure above its own minimum. Its phonon energy is from the cell's curvature along Q about that minimum, and its Huang–Rhys factor counts the phonons in its relaxation. A barrier on the curves is the least classical energy at which the two states meet, with the carrier at its band's edge. Tunnelling or a crossing off the line can make a real activation energy far lower, and a repulsive centre's field adds to it. Marcus's is (released − λ)²/4λ, for the mean relaxation energy λ, where the two are within twofold. A capture is inverted if it releases more than the final charge's relaxation energy. Light's energies are vertical ones, between the level and that band's edge. They're given where they lie in the gap and both charges keep the carrier on the defect, and don't show that it glows. A width is at half height, for a Gaussian. It takes one vibration along the line for all those in the cell, and so is narrower than they would give wherever soft and stiff ones both take part. A cross-section is for direct capture by many phonons alone, into one final structure, and is the coefficient over √(3kT/m), with the density-of-states mass. It leaves out capture through excited or hydrogen-like states, other vibrations, Auger capture and light, so a real one can be far larger. The carrier is taken to be in its band, though many oxides trap holes by themselves. A host's atom between the sites, with an empty site beside it, has sometimes just swung aside by about 1 Å, with its bonds whole. A small v is a vacancy.", "notes_with_values_in_HSE06_unless_they_name_another_method": ["Some of these results are doubtful; see the notes after them."], "band_gap_eV": {"HSE06": 2.23, "DD-r²SCAN": 2.6, "HISS": 2.75, "r²SCAN": 1.72}, "level_above_valence_band_eV": {"HSE06": 0.35, "DD-r²SCAN": 0.49, "HISS": 0.54, "r²SCAN": 0.11}, "distance_between_the_minima_u½Å": {"HSE06": 0.98, "DD-r²SCAN": 1.02, "HISS": 1.22, "r²SCAN": 0.81}, "longest_move_of_an_atom_Å": {"HSE06": 0.09, "DD-r²SCAN": 0.1, "HISS": 0.12, "r²SCAN": 0.07}, "part_of_each_relaxation_energy_from_ions_beyond_the_cell_eV": 0.08, "states": [{"charge": 1, "net_spin_μB": 3, "structure_in_HSE06": "One Zn lies on a 4-fold site of Si, with 4 C at 2.07 Å.", "relaxation_energy_eV": {"HSE06": 0.29, "DD-r²SCAN": 0.31, "HISS": 0.4, "r²SCAN": 0.21}, "phonon_energy_meV": {"HSE06": 43, "DD-r²SCAN": 43, "HISS": 42, "r²SCAN": 42}, "Huang_Rhys_factor": {"HSE06": 5.6, "DD-r²SCAN": 6.0, "HISS": 8.1, "r²SCAN": 3.8}}, {"charge": 0, "net_spin_μB": 2, "structure_in_HSE06": "One Zn lies on a 4-fold site of Si, with 4 C at 1.98 to 2.13 Å.", "relaxation_energy_eV": {"HSE06": 0.32, "DD-r²SCAN": 0.35, "HISS": 0.42, "r²SCAN": 0.2}, "phonon_energy_meV": {"HSE06": 47, "DD-r²SCAN": 47, "HISS": 46, "r²SCAN": 46}, "Huang_Rhys_factor": {"HSE06": 5.8, "DD-r²SCAN": 6.4, "HISS": 8.0, "r²SCAN": 3.3}}], "electron_capture": {"reaction": "Zn_Si(+1) + e⁻ → Zn_Si(0)", "centre": "attractive", "energy_released_eV": {"HSE06": 1.88, "DD-r²SCAN": 2.12, "HISS": 2.21, "r²SCAN": 1.61}, "barrier_rests_on_an_extended_curve_in": "HSE06, DD-r²SCAN, HISS and r²SCAN", "barrier_on_the_curves_eV": {"r²SCAN": "2.0 to over 2.5, by where the extension begins"}, "Marcus's_barrier_eV": {"HSE06": 2.01, "DD-r²SCAN": 2.45, "HISS": 2.0, "r²SCAN": 2.41}, "emitted_light_eV": {"HSE06": 1.56, "DD-r²SCAN": 1.77, "HISS": 1.79, "r²SCAN": 1.41}, "its_width_at_0_K_eV": {"DD-r²SCAN": 0.35}, "absorbed_light_that_frees_the_carrier_eV": {"HSE06": 2.17, "DD-r²SCAN": 2.43, "HISS": 2.61}, "doubts_on_the_cross_section": "In HSE06 the capture releases over three times its relaxation energy, where one vibration gives far too little, and other routes usually take over. An attractive centre often captures much faster through its hydrogen-like states.", "direct_multiphonon_cross_section_at_300_K_cm²": {"HSE06": "under 1e-24", "DD-r²SCAN": "under 1e-24", "HISS": "under 1e-24"}, "in_HSE06": {"coupling_eV_per_u½Å": 0.0059, "coupling_taken_at": "Zn_Si(0)", "Sommerfeld_factor_at_300_K": 8.8}}, "hole_capture": {"reaction": "Zn_Si(0) + h⁺ → Zn_Si(+1)", "centre": "neutral", "energy_released_eV": {"HSE06": 0.35, "DD-r²SCAN": 0.49, "HISS": 0.54, "r²SCAN": 0.11}, "barrier_rests_on_an_extended_curve_in": "HSE06, DD-r²SCAN and HISS", "barrier_on_the_curves_eV": {"HSE06": 0.0, "DD-r²SCAN": 0.03, "HISS": 0.02, "r²SCAN": 0.01}, "Marcus's_barrier_eV": {"HSE06": 0.0, "DD-r²SCAN": 0.02, "HISS": 0.01, "r²SCAN": 0.01}, "emitted_light_eV": {"HSE06": 0.06, "DD-r²SCAN": 0.18, "HISS": 0.14}, "absorbed_light_that_frees_the_carrier_eV": {"HSE06": 0.67, "DD-r²SCAN": 0.83, "HISS": 0.96, "r²SCAN": 0.31}, "doubts_on_the_cross_section": "The coupling was taken at a minimum beyond the stretch over which the curves follow one orbital, so it may be another orbital's.", "direct_multiphonon_cross_section_at_300_K_cm²": {"HSE06": 1.4e-14, "DD-r²SCAN": 8.9e-15, "HISS": 1.4e-14, "r²SCAN": 7.3e-15}, "its_range_among_the_hybrids_in_decades": 0.2, "in_HSE06": {"coupling_eV_per_u½Å": 0.045, "coupling_taken_at": "Zn_Si(+1)", "Sommerfeld_factor_at_300_K": 1.0, "coefficient_at_300_K_cm³_per_s": 1.2e-07, "cross_section_cm²": {"150 K": 1.9e-14, "450 K": 1.1e-14}, "its_activation_energy_near_300_K_eV": -0.01}}, "agreement_between_methods": {"the_level_lies": {"in the gap's lower half": "HSE06, DD-r²SCAN, HISS and r²SCAN"}, "the_lower_barrier_on_the_curves_is": {"the hole's": "HSE06, DD-r²SCAN and HISS"}, "the_electron's_capture_is": {"inverted": "HSE06, DD-r²SCAN, HISS and r²SCAN"}, "the_hole's_capture_is": {"inverted": "HSE06, DD-r²SCAN and HISS", "not inverted": "r²SCAN"}, "range_of_λ_among_the_hybrids_as_percent_of_its_mean": 29}, "atoms_in_HSE06": {"orbital_that_takes_the_carrier": "By Löwdin's projections at x = 0.5 and one k-point, which can make like atoms differ, it has 31% on C3 (mostly p), 24% on C2 (mostly p) and 6% on Zn1 (mostly p), and 7% on the half of the atoms that is furthest from the defect.", "bonds_and_near_distances_that_change_most_Å_from_+1_to_0": ["C3–Zn1 2.067 → 1.983", "C2–Zn1 2.067 → 1.984", "C1–Zn1 2.066 → 2.134", "C4–Zn1 2.067 → 2.134", "Si2–C3 1.871 → 1.829", "Si1–C2 1.871 → 1.830"], "columns": "atom | place at x = 0, in Å from the defect's middle | move to x = 1, in Å | moments at x = 0 and 1, in μB | Bader charges likewise", "nearest_atoms": ["Zn1 | 0.00 0.00 0.00 | 0.09 0.00 0.00 | 0.32 0.21 | 0.86 0.86", "C1 | -1.19 1.19 -1.19 | -0.01 0.01 -0.01 | 0.35 0.38 | -2.33 -2.33", "C2 | 1.19 1.19 1.19 | -0.05 -0.01 -0.01 | 0.35 0.11 | -2.33 -2.55", "C3 | 1.19 -1.19 -1.19 | -0.05 0.01 0.01 | 0.35 0.11 | -2.33 -2.56", "C4 | -1.19 -1.19 1.19 | -0.01 -0.01 0.01 | 0.35 0.38 | -2.33 -2.33", "Si1 | -0.02 2.20 2.20 | 0.03 0.00 0.00 | 0.03 0.01 | 2.86 2.88", "Si2 | -0.02 -2.20 -2.20 | 0.03 0.00 0.00 | 0.03 0.01 | 2.86 2.88"]}, "curves_in_HSE06": {"columns": "x | Q in u½Å | the cell's energy in eV above its own minimum, of Zn_Si(+1) | of Zn_Si(0). Brackets mark a point that the curve leaves out, as one charge's electrons are changing their state there or before it, and a dash one that wasn't obtained.", "points": ["-3.53 | -3.47 | 2.594 | –", "-2.57 | -2.53 | 1.396 | –", "-1.67 | -1.65 | 0.597 | –", "-0.81 | -0.79 | 0.139 | (0.315)", "0.00 | 0.00 | 0.000 | (0.240)", "0.25 | 0.25 | 0.013 | 0.139", "0.50 | 0.49 | 0.053 | 0.062", "0.75 | 0.74 | 0.120 | 0.016", "1.00 | 0.98 | 0.213 | 0.000", "1.75 | 1.72 | (0.623) | 0.143", "2.53 | 2.49 | (1.159) | 0.605", "3.32 | 3.26 | – | 1.402", "4.14 | 4.08 | – | 2.598"]}, "host_crystal": {"primitive_cell_Å": ["2.1783 -2.1783 0.0000", "-2.1783 0.0000 -2.1783", "2.1783 2.1783 0.0000"], "supercell_matrix": [[-3, 0, 3], [-3, 0, -3], [-3, -6, -3]], "nearest_image_Å": 13.1, "means_over_directions_in_r²SCAN": {"optical_permittivity": 6.55, "static_permittivity": 9.86, "mean_longitudinal_optical_phonon_meV": 121}, "masses_of_one_band_and_valley_in_HSE06": {"electron": {"density_of_states": 0.32, "harmonic_mean": 0.28}, "hole": {"density_of_states": 1.7, "harmonic_mean": 0.46}}}, "notes_on_the_results": {"notes_with_values_in_HSE06_unless_they_name_another_method": ["In HSE06, HISS and r²SCAN the carrier changes its orbital on the defect between the minima. The curves keep to one orbital, so barriers beyond that change are less sure.", "In r²SCAN the range of the electron's barrier includes an extension from a point at which two orbitals seem to mix, which tends to be too high."]}, "run_times": ["HSE06 relaxation and search for lower electronic states in our DFT code, 3 runs (216 atoms): 31 to 47 s each on one H100.", "HSE06 in our DFT code: both charges' relaxations, the points of both curves, and the searches for lower electronic states (216 atoms): 330 s on one H100.", "HSE06 relaxation of the perfect supercell, and band edges in the primitive cell, in our DFT code (216 atoms): 14 s on one H200.", "HSE06 electron–phonon couplings with the band edges in our DFT code (216 atoms): 172 s on one H100.", "DD-r²SCAN in our DFT code: both charges' relaxations, the points of both curves, and the searches for lower electronic states (216 atoms): 372 s on one H100.", "DD-r²SCAN relaxation of the perfect supercell, and band edges in the primitive cell, in our DFT code (216 atoms): 19 s on one H200.", "HISS in our DFT code: both charges' relaxations, the points of both curves, and the searches for lower electronic states (216 atoms): 321 s on one H100.", "HISS relaxation of the perfect supercell, and band edges in the primitive cell, in our DFT code (216 atoms): 27 s on one H200.", "r²SCAN in our DFT code: both charges' relaxations, the points of both curves, and the searches for lower electronic states (216 atoms): 1,575 s on 32 vCPUs (AMD EPYC 9755).", "r²SCAN relaxation of the perfect supercell, and band edges in the primitive cell, in our DFT code (216 atoms): 22 s on 32 vCPUs (AMD EPYC)."]}